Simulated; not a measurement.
{"formula": "TeO2", "space_group": "P2_12_12_1", "property": "point defect", "of": {"defect": "F on O's site", "site": ["O", "4a", 0.1712, 0.2464, 0.2246]}, "method": {"name": "HSE06 supercell at one k-point, with the atoms held where r²SCAN left them after a search in PBEsol, and corrected for its size", "program": "VASP 6.6.1, with our DFT code for the band gap and the permittivities, and pydefect 0.10.1 for the correction", "known_error": "Twenty donors' levels were 0.13 eV from measured ones on average, but the eight deeper than 0.1 eV were 0.3 off and the worst 1.2."}, "notes": ["Charges from +1 to −1 were calculated, in a supercell of 48 atoms whose images lie 9.8 Å apart. There, at one mean-value k-point, away from Γ, VASP relaxed eleven defect structures with PBEsol, and then, with r²SCAN, the best at each charge that the defect held. A relaxation stops, often at its first step in the second functional, once it is predicted to gain under 4 meV more in the first or 8 meV in the second, and that gain is counted. One that runs out of steps may have up to 50 meV left. The size correction (after Kumagai and Oba) uses a static permittivity of 11 to 22 by axis. Of two sites it is on the one that is lowest at a charge of +1, by 0.16 eV in PBEsol. Its other charges were started only there, and on another site its levels may differ.", "Only the nearest neighbours are listed, so longer bonds may be left out.", "The remaining notes are on the crystal's structure and ground state.", "The gap in r²SCAN is typically 20 to 30% too narrow, by our tests.", "With spin–orbit coupling a gap in r²SCAN is usually too narrow, so it needn't be nearer the real one than the gap without."], "caution": "Some of these results are doubtful; see the notes after them.", "structure": {"cell": {"a": 4.433, "b": 4.882, "c": 8.785}, "sites": [["Te", "4a", 0.1184, 0.0321, 0.3975], ["O", "4a", 0.1712, 0.2464, 0.2246], ["O", "4a", 0.2252, 0.3572, 0.5397]], "relaxed_in": "r²SCAN", "starting_structure": "a measured one from the Crystallography Open Database"}, "values": {"host_band_gap_eV": 4.25, "stable_charges": [1, -1], "transition_levels": [{"charges": "+1/-1", "above_valence_band_eV": 2.85, "below_conduction_band_eV": 1.4}]}, "ground_state": {"method": "r²SCAN", "program": "our DFT code", "energy_above_hull_meV_per_atom": 0, "magnetic_order": "none"}, "notes_on_the_results": {"notes": ["VASP then ran HSE06 on three of the defect's structures and on the perfect cell, with the atoms held. Those are the states that were stable in r²SCAN or might become so, and the hybrid hasn't tested any other charge. The valence-band top is the perfect cell's highest level, moved by r²SCAN's step from its k-point to the true top, and the gap of 4.2 eV is HSE06's by our DFT code. These values leave out spin–orbit coupling, which narrows the ground state's gap by 0.13 eV.", "As the Fermi level rises through the gap, the defect's charge goes from +1 to −1. (+1/−1) lies 2.85 eV above the valence-band top and 1.40 eV below the conduction-band bottom. It takes more than one electron at once (negative U), and there the charge 0 lies 0.31 eV higher.", "Counting from the valence-band top, the study from r²SCAN's energies, in the same gap, has (+1/−1) at 2.75 eV.", "At a charge of +1, it has 1 Te at 1.93 Å, where O had 2 Te at 1.86 to 2.18 Å. At a charge of −1, it has 3 Te at 2.35 to 2.85 Å and 3 O at 2.75 to 2.81 Å, where O had 2 Te at 1.86 to 2.18 Å and 1 O at 2.57 Å, and lies 1.5 Å off the site.", "HSE06 often makes so wide a gap too narrow, by a few tenths of an eV or, in the widest, by over 2 eV, so levels may lie further from one edge or both than is given, and one just inside the true gap may be missed."]}, "run_times": {"this_property": ["Our DFT code, r²SCAN single point (12 atoms, 48 k-points): 8 s on 4 vCPUs (AMD EPYC).", "Our DFT code, HSE06 single point with band energies (12 atoms, 32 k-points, bands at 4 k-points): 43 s on 16 vCPUs (AMD EPYC).", "Our DFT code, r²SCAN single point with band energies (12 atoms, 108 k-points, bands at 4 k-points): 9 s on 4 vCPUs (AMD EPYC).", "Our DFT code, r²SCAN DFPT Γ-point phonons, permittivity and Born charges with their ground state (12 atoms, 48 k-points, further k-points of its own for the field's response): 21 s on 16 vCPUs (AMD EPYC).", "pydefect, finite-size charge corrections, 12 runs: 2 to 3 s each on 4 vCPUs, summing to 27 s.", "Its runs, timed or not, include those on the perfect crystal, and the semilocal search for the defect's structures."]}}